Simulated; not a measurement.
{"kind": "a ferroelectric domain wall in a random alloy", "material": "Ga₀.₆₈₃Sc₀.₃₁₇N", "phase": "wurtzite (P6₃mc), whose non-polar parent has flat hexagonal layers. That phase is assumed, and needn't be the stable one, nor switch in practice", "condition": "on its own relaxed lattice", "wall": "180° wall on (11-20), the armchair inversion boundary", "method": "Plane-wave PAW DFT at 0 K, with no applied field and no zero-point energy, in the DFT code, whose builds are named with the runs below. The main method is r²SCAN+rVV10, on whose forces the structures were relaxed. The periodic cell has 240 sites and two walls, and is 25 Å long. It holds one random arrangement (number 1), with the guests spread evenly over the planes, and its lattice is the single domain's, relaxed in the host's shape. The wall's energy is the mean of four walls, from two cells in which the domains have changed places, so that the alloy's local preference for either domain cancels. One wall was then put at four places, 1.6 Å apart, which climbing elastic bands join, with the wall held flat, so that all the rows of atoms in one plane reverse together. A wall that moves row by row meets lower barriers. The learned potential PET-MAD proposed starts and steps. It relaxed 6 shaken copies of each single domain, 11 of each place of the wall and several starting paths for each band, and DFT tried the lowest. A copy of a single domain in which a row had reversed wasn't counted, though in a rich alloy one can be lower. The values in r²SCAN, PBEsol, LDA and HSE06 are single points on the main method's structures, stretched as each one's lattice of the pure host is, which tend to agree better than separate relaxations would. In a rich alloy the pure host's stretch leaves the other methods under stress. The DFT code's energies are on a shifted 2×2×1 k-mesh, at a cutoff of 540 eV (510 in HSE06). Its search for lower electronic states was on for each of those points, which were closed shells, without spin.", "numerical_checks": "One arrangement in a small cell is only a sample. Along one series of AlScN the wall's energy strayed from a smooth trend by up to about 20%. Barriers hold only for the cell that is named, since in AlN eight lone defects' effects on one changed by 100% of their mean size, on average, in a cell of twice the area.", "series": ["The 180° wall on (11-20), the armchair inversion boundary, in GaN alloyed with Sc, in arrangement 1, changing the share of its Ga that is replaced", "The 180° wall on (11-20), the armchair inversion boundary, in GaN with about 31% of its Ga replaced, in arrangement 1, changing the guests"], "lab_check": "No measured barrier or binding energy was found, nor any directly measured wall energy, so those are unchecked. The main method met five of six marks on walls' structure and gap, which were set beforehand. At GaN's (10-10) wall one domain's Ga layers lie 7.5 pm along c from the other's N layers, against a measured 8 ± 1 (7% less), and the wall expands by 4.7 pm, against 0 ± 4, which is the miss (1.7% of the planes' spacing; Labat et al., doi:10.1021/acsnano.5b03857). That plane is lower than (11-20), as is seen. The gap there is unchanged within 0.4%, where luminescence suggests a fall of 0.55% (arXiv:1607.04036). That met its mark only barely, so small changes of a gap shouldn't be trusted. In GaN with 31% Sc, the steps between facing columns are 2% larger for the metals, and 15% smaller for N, than those imaged in a film that its authors modelled at that share (arXiv:2312.08645).", "wall_energy_mJ_per_m2": {"r²SCAN+rVV10": 277, "r²SCAN": 262, "PBEsol": 253, "LDA": 274, "HSE06": 251}, "mean_barrier_of_the_three_steps_in_both_directions_mJ_per_m2": {"r²SCAN+rVV10": 180, "r²SCAN": 180, "PBEsol": 169, "LDA": 180, "HSE06": 181}, "agreement": "The methods agree on the sign of the wall's energy, and span 9% of the largest value. The methods agree on the sign of the mean barrier to one step of the wall, and span 7% of the largest value.", "frame": "The wall lies in the xy plane, with the domain A above it and B below, and a step moves it upwards, so that B grows. From the non-polar parent, A's cations are shifted against its anions towards +x, and B's towards −x, and at a 90° wall both towards +z as well. A row is a line of atoms along x.", "steps": [{"band": 1, "cations_in_the_rows_that_reverse": {"Ga": 6, "Sc": 2}, "barrier_upwards_and_downwards_eV": {"r²SCAN+rVV10": [1.397, 1.385], "r²SCAN": [1.397, 1.386], "PBEsol": [1.321, 1.307], "LDA": [1.373, 1.372], "HSE06": [1.397, 1.393]}}, {"band": 2, "cations_in_the_rows_that_reverse": {"Sc": 3, "Ga": 5}, "barrier_upwards_and_downwards_eV": {"r²SCAN+rVV10": [1.321, 1.345], "r²SCAN": [1.323, 1.345], "PBEsol": [1.247, 1.28], "LDA": [1.315, 1.333], "HSE06": [1.34, 1.352]}}, {"band": 3, "cations_in_the_rows_that_reverse": {"Ga": 6, "Sc": 2}, "barrier_upwards_and_downwards_eV": {"r²SCAN+rVV10": [1.165, 1.383], "r²SCAN": [1.174, 1.383], "PBEsol": [1.097, 1.282], "LDA": [1.126, 1.346], "HSE06": [1.185, 1.387]}}], "in_r²SCAN+rVV10": {"lattice_Å": {"a": 3.292, "c": 5.196}, "shift_between_the_domains_as_a_share_of_the_pure_host's": 0.934, "wall's_area_in_the_cell_Å2": 118.5, "pure_host's_wall_energy_mJ_per_m2": 398, "bonds_and_charges": {"about": "An ion's neighbours are the counter-ions within 1.27 times the mean of its three shortest bonds.", "in_a_single_domain": {"Ga": {"ions_by_number_of_neighbours": {"4": 82}, "shortest_mean_longest_bond_Å": [1.915, 1.962, 2.017], "least_and_most_Bader_charge": [1.61, 1.66]}, "N": {"least_and_most_Bader_charge": [-1.82, -1.65]}, "Sc": {"ions_by_number_of_neighbours": {"4": 38}, "shortest_mean_longest_bond_Å": [2.031, 2.073, 2.152], "least_and_most_Bader_charge": [1.87, 1.91]}}, "within_2.9_Å_of_the_walls": {"Ga": {"ions_by_number_of_neighbours": {"4": 45}, "shortest_mean_longest_bond_Å": [1.902, 1.958, 2.079], "least_and_most_Bader_charge": [1.61, 1.67]}, "N": {"least_and_most_Bader_charge": [-1.81, -1.65]}, "Sc": {"ions_by_number_of_neighbours": {"4": 19}, "shortest_mean_longest_bond_Å": [2.009, 2.069, 2.132], "least_and_most_Bader_charge": [1.88, 1.9]}}}}, "gap_on_the_k-mesh,_which_misses_Γ,_in_a_single_domain_and_with_the_walls_eV": {"r²SCAN+rVV10": [3.47, 3.34], "HSE06": [4.27, 4.14]}, "structure_in_r²SCAN+rVV10": {"about": "The atoms within 2.9 Å of the plane where the domains were joined, in Å.", "cell": [[10.391, 0.0, 0.0], [0.0, 11.403, 0.0], [0.002, 2.825, 24.787]], "atoms": ["Ga -0.345 4.699 -2.461", "Ga 2.206 6.544 -2.473", "N 0.250 6.560 -2.498", "N 2.742 4.643 -2.499", "Sc -0.304 10.409 -2.552", "Ga 2.219 0.937 -2.464", "N 0.279 1.024 -2.482", "N 2.731 10.442 -2.424", "Sc 4.841 4.691 -2.480", "Ga 7.455 6.570 -2.408", "N 5.525 6.638 -2.338", "N 8.088 4.748 -2.402", "Sc 4.861 10.405 -2.477", "Ga 7.444 0.891 -2.595", "N 5.504 0.922 -2.637", "N 7.991 10.419 -2.561", "Ga -0.377 1.952 -0.905", "Ga 2.224 3.699 -0.865", "N 0.244 3.771 -0.847", "N 2.836 1.863 -0.862", "Ga -0.313 7.442 -0.856", "Ga 2.222 9.376 -0.867", "N 0.191 9.296 -0.886", "N 2.809 7.525 -0.900", "Sc 4.949 1.832 -0.887", "Ga 7.473 3.769 -0.856", "N 5.492 3.765 -0.814", "N 8.001 1.922 -1.033", "Ga 4.816 7.586 -0.824", "Sc 7.535 9.340 -0.853", "N 5.441 9.382 -0.774", "N 8.120 7.377 -0.815", "Sc 0.255 10.402 0.849", "Ga 2.936 0.824 0.813", "N -0.259 1.019 0.827", "N 2.380 10.380 0.815", "Ga 0.342 4.686 0.897", "Ga 2.879 6.586 0.836", "N -0.223 6.519 0.894", "N 2.358 4.688 0.868", "Ga 5.552 10.331 0.900", "Sc 8.040 0.983 0.841", "N 4.966 0.739 0.868", "N 7.582 10.422 0.872", "Sc 5.507 4.766 0.948", "Ga 8.185 6.445 0.878", "N 4.841 6.703 0.876", "N 7.622 4.606 0.913", "Ga 0.373 7.510 2.458", "Ga 2.990 9.457 2.420", "N -0.336 9.303 2.484", "N 2.311 7.621 2.368", "Ga 0.368 1.882 2.461", "Ga 2.922 3.687 2.481", "N -0.248 3.739 2.498", "N 2.363 1.801 2.421", "Ga 5.520 7.506 2.466", "Sc 8.005 9.364 2.535", "N 5.006 9.419 2.542", "N 7.463 7.373 2.413", "Sc 5.456 1.795 2.577", "Ga 8.177 3.688 2.545", "N 4.843 3.739 2.601", "N 7.516 1.876 2.625"]}, "run_times": ["r²SCAN+rVV10 relaxation of the unit cell, with starts or steps proposed by the learned potential PET-MAD, and its Berry phases (4 atoms): 25 s on 8 vCPUs (AMD EPYC).", "r²SCAN+rVV10 relaxations and elastic bands of a clean wall in the DFT code, with starts or steps proposed by the learned potential PET-MAD (60 atoms): 821 s on 8 vCPUs (AMD EPYC).", "r²SCAN+rVV10 single points, with a search for lower electronic states (60 atoms): 89 s on 8 vCPUs (AMD EPYC).", "r²SCAN+rVV10 relaxations of the alloy's two single domains, in the DFT code, with starts or steps proposed by the learned potential PET-MAD (240 atoms): 469 s on 16 vCPUs (AMD EPYC).", "r²SCAN+rVV10 relaxations of the alloy with the wall at one place, in the DFT code, with starts or steps proposed by the learned potential PET-MAD, 5 runs (240 atoms): 304 to 807 s each on 16 vCPUs (AMD EPYC, Intel Xeon).", "r²SCAN+rVV10 elastic bands of one step of the wall, in the DFT code, with starts or steps proposed by the learned potential PET-MAD, 3 runs (240 atoms): 2,019 to 3,666 s each on 16 vCPUs (AMD EPYC, Intel Xeon).", "r²SCAN+rVV10 single points, with a search for lower electronic states (240 atoms): 5,000 s on 16 vCPUs (Intel Xeon).", "r²SCAN relaxation of the unit cell, with starts or steps proposed by the learned potential PET-MAD, and its Berry phases (4 atoms): 25 s on 8 vCPUs (AMD EPYC).", "r²SCAN single points, with a search for lower electronic states (240 atoms): 3,590 s on 16 vCPUs (Intel Xeon 6975P-C).", "PBEsol relaxation of the unit cell, with starts or steps proposed by the learned potential PET-MAD, and its Berry phases (4 atoms): 22 s on 8 vCPUs (AMD EPYC).", "PBEsol single points, with a search for lower electronic states (240 atoms): 601 s on 16 vCPUs (AMD EPYC).", "LDA relaxation of the unit cell, with starts or steps proposed by the learned potential PET-MAD, and its Berry phases (4 atoms): 28 s on 8 vCPUs (AMD EPYC).", "LDA single points, with a search for lower electronic states (240 atoms): 1,231 s on 16 vCPUs (AMD EPYC).", "HSE06 relaxation of the unit cell, with starts or steps proposed by the learned potential PET-MAD (4 atoms): 28 s on 8 vCPUs (AMD EPYC).", "HSE06 single points, with a search for lower electronic states (240 atoms): 316 s on one H100."]}